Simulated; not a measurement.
{"formula": "Cu5Sc5O13", "space_group": "P1", "property": "vacancy", "of": {"defect": "O vacancy", "site": ["O", "1a", 0.8956, 0.0486, 0.8035], "charge": 0}, "method": {"name": "r²SCAN supercell, relaxed in a fixed cell", "program": "dft", "known_error": "In 25 pure metals the vacancy's energy was 0.3 eV from the measured one on average and up to 1.1 eV off, and O's in twelve oxides 0.8 eV and up to 1.9; no alloy or metallic compound was checked, and of magnetic compounds only two oxides, whose O vacancies were 0.3 and 0.9 eV too high."}, "notes": ["It is in a ferrimagnetic supercell of 115 atoms that repeats every 11.6 Å.", "In the compound the chemical potential of O is at most its element's, and wherever it is lower, the vacancy costs less by as much.", "Only the neutral defect was calculated, though in a crystal with a gap a charged one may cost less.", "An element's sites are numbered in the order in which the structure lists them.", "The remaining notes are on the crystal's structure and ground state.", "r²SCAN can choose the wrong magnetic order, or give one to a crystal that really has none."], "caution": "Some of these results are doubtful; see the notes after them.", "values": {"formation_energy_with_its_atom_put_in_its_element_eV": 1.34, "the_same_with_no_atom_moved_eV": 2.01, "element_as": "O₂ molecules", "change_of_net_moment_muB": 2.0}, "structure": {"cell": {"a": 5.748, "b": 5.948, "c": 8.702, "alpha": 71.32, "beta": 70.71, "gamma": 81.2}, "sites": [["Cu", "1a", 0, 0, 0], ["Cu", "1a", 0.16, 1.0007, 0.6283], ["Cu", "1a", 0.3537, 0.0085, 0.2411], ["Cu", "1a", 0.5577, 1, 0.8449], ["Cu", "1a", 0.7501, 0.0157, 0.4428], ["Sc", "1a", 0.0619, 0.5141, 0.3305], ["Sc", "1a", 0.2613, 0.4582, 0.9442], ["Sc", "1a", 0.4607, 0.5545, 0.524], ["Sc", "1a", 0.6643, 0.5118, 0.1282], ["Sc", "1a", 0.8616, 0.4602, 0.7379], ["O", "1a", 0.1625, 0.67, 0.7115], ["O", "1a", 0.1643, 0.3328, 0.5536], ["O", "1a", 0.2903, 0.0557, 0.0381], ["O", "1a", 0.3415, 0.3321, 0.1846], ["O", "1a", 0.3866, 0.6872, 0.2847], ["O", "1a", 0.4232, 0.9568, 0.446], ["O", "1a", 0.5272, 0.3358, 0.7482], ["O", "1a", 0.5726, 0.6648, 0.8963], ["O", "1a", 0.7424, 0.3426, 0.3713], ["O", "1a", 0.813, 0.6899, 0.4996], ["O", "1a", 0.8956, 0.0486, 0.8035], ["O", "1a", 0.9147, 0.3235, 0.979], ["O", "1a", 0.9911, 0.6703, 0.0928]], "relaxed_in": "r²SCAN", "starting_structure": "a calculated one from the Materials Project"}, "ground_state": {"method": "r²SCAN", "program": "dft", "energy_above_hull_meV_per_atom": 59, "magnetic_order": "ferrimagnetic"}, "notes_on_the_results": {"notes": ["Those differ slightly, which adds to the error of any difference between the runs, and can by itself fail a check.", "Of the sites that DFT relaxed, the cheapest is O11.", "Relaxing moves the nearest atoms: 3 Cu by between 0.09 Å inwards and 0.04 Å outwards.", "The crystal's gap in r²SCAN is 0.24 eV, and the vacancy leaves 1.0 electrons in it, about 0.1 eV above the valence band.", "A learned potential (PET-OMat) gave DFT its first guesses, and found no other low minimum by pushing the atoms around this vacancy. Also relaxed: O3, 0.06 eV higher (its largest move is Sc's 0.27 Å); O6, 0.38 eV higher (its largest move is Sc's 0.22 Å). Further sites were relaxed only with that potential, which puts O7, O1, O2 and 7 more higher, though it can misrank them.", "The remaining notes are on the crystal's structure and ground state.", "Without a U, the gap in r²SCAN of a compound with moments on an open d shell can be several times too narrow."]}, "run_times": {"this_property": ["The learned potential PET-OMat, relaxations of a supercell with a vacancy (114 atoms, 13 defect positions): 88 s on 16 vCPUs (Intel Xeon).", "r²SCAN relaxation in a fixed cell (114 atoms, 8 k-points, spin-polarised, 6 steps): 33 min on 16 vCPUs (Intel Xeon).", "r²SCAN single point (114 atoms, 8 k-points, spin-polarised): 10 min on 16 vCPUs (Intel Xeon).", "r²SCAN relaxation in a fixed cell, 4 runs (8 k-points, spin-polarised): from 2.2 min to 5.5 min (both of those: 114 atoms, 5 steps) on 16 vCPUs (Intel Xeon), summing to 15 min.", "r²SCAN single point, 9 runs (spin-polarised): from 18 s (23 atoms, 40 k-points) to 12 min (114 atoms, 36 k-points) on 16 vCPUs (Intel Xeon), summing to 30 min.", "Together these used 24 vCPU-hours.", "Its runs, timed or not, include those on the perfect crystal, but not any shared ones behind its element's energy."]}}